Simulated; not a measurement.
{"formula": "Ag3AuSe2", "space_group": "R32", "property": "effective masses", "method": {"name": "r²SCAN without spin–orbit coupling or phonons, as the bare bands' conductivity masses, averaged over each edge's carriers at 300 K", "program": "The DFT code and BoltzTraP2 26.3.1"}, "notes": ["A carrier's mass is the harmonic mean over directions.", "The distance to the next band is the least at one k-point, among the states within 0.1 eV of the edge.", "Spin–orbit coupling on its heavy atoms can change the masses markedly.", "Coordinates of k are in the reciprocal axes of the conventional cell.", "The remaining notes are on the crystal's structure and ground state.", "r²SCAN puts Cu's and Ag's filled d levels too high, so such a compound's gap is typically 0.6 to 1.1 eV too narrow, and can close."], "caution": "Some of these results are doubtful; see the notes after them.", "structure": {"cell": {"a": 7.378, "c": 8.516}, "sites": [["Ag", "9d", 0.7017, 0, 0], ["Au", "3b", 0, 0, 0.5], ["Se", "6c", 0, 0, 0.2092]], "relaxed_in": "r²SCAN", "starting_structure": "a calculated one from the Alexandria database"}, "values": {"electron_mass_mₑ": 0.2, "electron_masses_by_direction_mₑ": {"in the ab plane": 0.55, "along c": 0.086}, "electron_density_of_states_mass_mₑ": 0.29, "effective_density_of_conduction_states_at_300_K_per_cm3": 4e+18, "conduction_bottom_at": "Γ", "distance_to_the_next_conduction_band_eV": 1.11, "hole_mass_mₑ": 0.93, "hole_masses_by_direction_mₑ": {"in the ab plane": 1.2, "along c": 0.61}, "hole_density_of_states_mass_mₑ": 1.7, "effective_density_of_valence_states_at_300_K_per_cm3": 5.8e+19, "valence_top_at": "near k = (0, 0, 0.72)", "distance_to_the_next_valence_band_eV": 0.9}, "ground_state": {"method": "r²SCAN", "program": "dft", "energy_above_hull_meV_per_atom": 34, "magnetic_order": "none"}, "notes_on_the_results": {"notes": ["The gap of these bands, 0.18 eV, is well under HSE06's with spin–orbit coupling, 0.53, so a light band's mass is probably too light.", "The remaining notes are on the crystal's structure and ground state.", "The crystal lies 34 meV per atom above another structure of this formula, a measured one (COD 9004898) in space group I4_132."], "on_the_method": {"known_error": "These bands' gap is far from HSE06's, which our tests don't cover, and a light band's mass can then be off by a factor of two or more."}}, "run_times": {"this_property": ["r²SCAN single point with band energies, 5 runs (6 atoms, 196 k-points): from 13 s (bands at 58 k-points) to 40 s (bands at 221 k-points) on 4 vCPUs (AMD EPYC), summing to 2.1 min.", "r²SCAN single point with band energies, 2 runs (6 atoms, 196 k-points, bands at 320 k-points): 11 s each on 16 vCPUs (AMD EPYC).", "BoltzTraP2, band interpolation and Boltzmann transport (6 atoms, 2 bands, 625 irreducible k-points): 33 s on 4 vCPUs (AMD EPYC).", "Together these used 16 vCPU-minutes."]}}